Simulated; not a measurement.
{"subject": "InSb with Zn on 1.56% of the In sites (2.3×10²⁰ cm⁻³)", "series": ["Dopants on 1.56% of the In sites of InSb (2.3×10²⁰ cm⁻³)", "Zn on In in InSb"], "host": {"name": "InSb", "space_group": "F-43m", "conventional_vectors_ang": {"a": [6.521, 0.0, 0.0], "b": [0.0, 6.521, 0.0], "c": [0.0, 0.0, 6.521]}, "about": "Its lattice was relaxed beforehand in our DFT code, with r²SCAN+rVV10.", "conduction_edge_at": "Γ", "valence_edge_at": "Γ"}, "cell": {"about": "One neutral dopant in a periodic cell with the undoped lattice, so the dopants form an ordered array, all of them substitutional, with no pairs, clusters or compensating defects. It doesn't show whether so much can be dissolved, or how much of it would be active in a real sample. In particular, one neutral dopant can't form a negative DX centre by taking another's electron.", "formula": "In63Sb64Zn", "nearest_dopants_apart_ang": 18.4, "vectors_ang": [[0.0, 13.041, 13.041], [13.041, 0.0, 13.041], [13.041, 13.041, 0.0]]}, "structure": {"method": "r²SCAN in VASP 6.6.1 (our patched build), on a k-mesh of 3×3×3, through Γ, with our own optimiser. PBEsol first relaxed 6 starts with no symmetry in a cell of 64 atoms: the dopant on its site, with its neighbours moved out or in, with a bond broken in either of two ways, and shaken. r²SCAN then relaxed the lowest few there, each with the symmetry that it nearly had, and the best once more with no symmetry and a bond stretched. The lowest, and up to three others that might be lower at this concentration, were then relaxed in this cell. A form with less symmetry is taken only if it's lower by about 0.03 eV. In r²SCAN, a dopant whose valence differs from the replaced atom's began with a moment, and unless one is given lost it, or was lower without it. A hybrid's own relaxation, which wasn't run, might trap a carrier that this leaves free.", "site": "In site, beside 4 Sb", "point_group": "-43m", "keeps_the_site's_symmetry": true, "dopant's_move_ang": 0.0, "bonds_ang": ["Sb 2.652", "Sb 2.652", "Sb 2.652", "Sb 2.652"], "the_replaced_atom's_bonds_ang": ["Sb 2.824", "Sb 2.824", "Sb 2.824", "Sb 2.824"], "atoms_near_the_dopant_ang": ["Zn 0.000 0.000 0.000", "Sb 1.531 -1.531 -1.531", "Sb -1.531 -1.531 1.531", "Sb 1.531 1.531 1.531", "Sb -1.531 1.531 -1.531"]}, "lattice_strain": {"method": "r²SCAN in VASP 6.6.1 (our patched build): the doped cell's stress, less the undoped cell's and corrected for the plane waves' cutoff and the forces left on its atoms, over the host's stiffness. This is the strain that would free the cell, to first order, averaged over the dopant's orientations. It includes the free carriers' own effect. The bands below are at the undoped lattice, and the gap's further change is the undoped host's under this strain, in r²SCAN.", "known_error": "Against measured lattices, for 17 dopants in Si, Ge, diamond, GaAs, GaSb and two oxides, the median error in the strain over the dopants' density was 0.25 Å³, or 9%, with every sign right, which passed our check. In those oxides, Nb's in SrTiO₃ was 1% too large, and Sn's in In₂O₃ 37% too small. It has no layered host.", "mean_linear_strain_percent": -0.132, "linear_strain_over_the_dopants'_density_ang3": -5.84, "gap's_further_change_eV": 0.024}, "bands": {"method": "Each method is a self-consistent run in VASP 6.6.1 (our patched build) on the structure above, with a Gaussian smearing of 0.08 eV and no spin–orbit coupling. Our own script unfolds its orbitals by projecting them on the host's Bloch states. A doped cell's band edge is where most of the weight of the host's edge state has gone, so the dopant's own states may lie in the gap beyond it. Where the dopant splits degenerate states, an edge or valley is the mean of those that fold onto one k-point of the cell. Changes are from the same cell with no dopant, and an edge's own shift is against the mean potential at the cores of the host's atoms beyond the dopant's neighbours. A share on an atom is that of the weight within all the atoms' spheres. Carriers count as free where over half of their orbital (or 35%, if that gives a whole number of them) lies on the host's few states nearest the edge, or nearly all on its nearest dozen, and the edge itself holds some. Two filled orbitals that share one such state evenly count as one. The plane waves reach 430 eV, with the PAW files In_d_GW, Sb_GW and Zn_GW. The undoped host's Fermi surface for that many carriers comes from fine k-meshes of its primitive cell, in the same method, at 0 K, and gives the rigid bands' values. The unfolded band's shift and slope at 4 pairs of k-points then give the values with the dopant, and those with the same carriers in a uniform background in its place. Those points lie away from the array's Bragg planes, on HSE06's surface for the nearest of 0.5, 1, 2 or 3 carriers in the cell. An ordered array also slows an orbital just by mixing in the host's states that it folds nearby, as a random alloy wouldn't. So the slope is divided by that which the same mixture of up to 14 of the nearest would have in the rigid bands. The Fermi level and the edges keep the array's repulsion between those states, except among nearly level ones, whose mean is taken. The optical mass is ne²/ε₀ωp², with ωp unscreened, so a measured plasma edge lies lower by about √ε∞. It has no enhancement by phonons. None of these functionals has the carriers' dynamical screening, which narrows a real doped crystal's gap, and only the hybrid has part of their exchange. The absorption edge is the lowest vertical transition that the carriers don't block, whether or not it's allowed, with no excitons or band tails. The band that holds no carriers is taken to shift as its edge does. The array folds host states near the valence edge onto each other, and the dopant's self-consistent potential mixes them. The scattering potential is the root-mean-square matrix element between those that first become nearly level, about 0.18 eV from the edge and 0.42 Å⁻¹ apart, times the cell's volume. Where a second band is nearly level at the same wavevector, the mean includes the element with it too, which may be zero by symmetry. In the Born approximation the rate of scattering between them goes as its square. It isn't a mobility, and says nothing of scattering between other states. It's left out where the dopant mixes them strongly with further levels.", "known_error": "The masses missed our check against measured plasma energies: for 10 pairs of host and dopant, HSE06's median error was 32%, and the meta-GGAs' 19 to 34%. In HSE06, Mo in In₂O₃ got no mass, and counts as a miss. P in Ge was within 1%, Sn in In₂O₃ about 10% too light, C in GaAs 45% too heavy, and Nb in SrTiO₃ 65% too light. Two labs' masses for Al in ZnO themselves differ by a factor of 1.8. The rise of the absorption edge, or of the Fermi level over the valence edge, missed our check: for 10 donors in oxides and GaN, HSE06's was always above the measured one, by a median of 0.24 eV, or 82%, and the meta-GGAs' by 0.23 to 0.29 eV. It had the right order in 39 of the 41 pairs of one lab's samples that differ by over 0.05 eV. The gap's narrowing by carriers missed our check: for Si in β-Ga₂O₃ and Zn in GaAs, HSE06 gave only about 12% of that inferred from measurements, and the meta-GGAs about 5%. In our tests on F in ZnO and Al in Si, a cutoff of 620 eV with finer grids moved the meta-GGAs' change of gap, Fermi level and mass by at most 1%. For Al in 54 atoms of Si, a finer k-mesh moved HSE06's by 3%, 1% and under 1%. The array's shape matters. For 147 dopants in two shapes of cell, scaled to one concentration, r²SCAN's change of gap differed by a median of 0.012 eV (28% of it), and for one in ten by over 0.04 eV, or more than its own size. Between two shapes of cell, for 120 donors and acceptors in r²SCAN, the dopant's effect on the Fermi level differed by a median of 0.006 eV (2% of its depth), and for one in ten by over 0.04 eV (9%). Its effect on the mass differed by under 4% of the mass for nine in ten. ", "r²SCAN, a meta-GGA": {"k_mesh": "3×3×3, through Γ", "spin": "It was run without spin.", "outcome": "Each dopant gives 1 free hole to the host's valence band, or 2.3×10²⁰ cm⁻³.", "gap_change_eV": -0.002, "conduction_edge": {"shift_eV": 0.024, "weight_kept_percent": 100, "on_the_dopant_percent": 0.5}, "valence_edge": {"shift_eV": 0.025, "weight_kept_percent": 99, "on_the_dopant_percent": 0.5}, "free_holes": {"with_the_dopant": {"fermi_level_below_the_valence_edge_eV": 0.126, "fermi_level_below_the_conduction_edge_eV": 0.237, "absorption_edge's_rise_eV": 0.244, "optical_mass_in_electron_masses": 0.357, "unscreened_plasma_energy_eV": 0.933}, "undoped_in_a_uniform_background": {"gap_change_eV": 0.002, "fermi_level_below_the_valence_edge_eV": 0.127, "absorption_edge's_rise_eV": 0.249, "optical_mass_in_electron_masses": 0.355, "unscreened_plasma_energy_eV": 0.936}, "undoped_with_rigid_bands": {"fermi_level_below_the_valence_edge_eV": 0.128, "absorption_edge's_rise_eV": 0.248, "optical_mass_in_electron_masses": 0.354, "unscreened_plasma_energy_eV": 0.937, "states_at_the_fermi_level_per_eV_cm3": 2.7e+21}, "rigid_bands'_change_with_spin_orbit_coupling": {"fermi_level's_depth_eV": 0.124, "optical_mass_percent": 22}}, "band_at_the_fermi_surface": {"slope_over_the_undoped_band's": 0.99, "at_each_pair_of_k_points": [0.99, 0.99, 0.99, 0.99], "with_only_the_seven_nearest_put_down_to_the_array": 0.99, "with_the_array's_own_slowing": 0.98, "weight_kept_percent": 99, "on_the_dopant_percent": 0.5, "mostly_in_its_shell": "p", "on_the_replaced_atom_when_undoped_percent": 0.3}, "scattering_potential_for_holes_eV_ang3": 39.0}, "TASK, a meta-GGA made for band gaps": {"k_mesh": "3×3×3, through Γ", "spin": "It was run without spin.", "outcome": "Each dopant gives 1 free hole to the host's valence band, or 2.3×10²⁰ cm⁻³.", "gap_change_eV": -0.001, "conduction_edge": {"shift_eV": 0.027, "weight_kept_percent": 100, "on_the_dopant_percent": 0.6}, "valence_edge": {"shift_eV": 0.029, "weight_kept_percent": 99, "on_the_dopant_percent": 0.5}, "free_holes": {"with_the_dopant": {"fermi_level_below_the_valence_edge_eV": 0.132, "absorption_edge's_rise_eV": 0.249, "optical_mass_in_electron_masses": 0.346, "unscreened_plasma_energy_eV": 0.947}, "undoped_in_a_uniform_background": {"gap_change_eV": 0.002, "fermi_level_below_the_valence_edge_eV": 0.134, "absorption_edge's_rise_eV": 0.254, "optical_mass_in_electron_masses": 0.344, "unscreened_plasma_energy_eV": 0.951}, "undoped_with_rigid_bands": {"fermi_level_below_the_valence_edge_eV": 0.134, "absorption_edge's_rise_eV": 0.252, "optical_mass_in_electron_masses": 0.343, "unscreened_plasma_energy_eV": 0.952, "states_at_the_fermi_level_per_eV_cm3": 2.6e+21}}, "band_at_the_fermi_surface": {"slope_over_the_undoped_band's": 0.99, "at_each_pair_of_k_points": [0.99, 0.99, 0.99, 0.99], "with_only_the_seven_nearest_put_down_to_the_array": 0.99, "with_the_array's_own_slowing": 0.98, "weight_kept_percent": 99, "on_the_dopant_percent": 0.6, "mostly_in_its_shell": "p", "on_the_replaced_atom_when_undoped_percent": 0.3}, "scattering_potential_for_holes_eV_ang3": 40.0}, "LAK, a meta-GGA made for gaps and bonding": {"k_mesh": "3×3×3, through Γ", "spin": "It was run without spin.", "outcome": "Each dopant gives 1 free hole to the host's valence band, or 2.3×10²⁰ cm⁻³.", "gap_change_eV": -0.007, "conduction_edge": {"shift_eV": 0.021, "weight_kept_percent": 100, "on_the_dopant_percent": 0.5}, "valence_edge": {"shift_eV": 0.028, "weight_kept_percent": 99, "on_the_dopant_percent": 0.5}, "free_holes": {"with_the_dopant": {"fermi_level_below_the_valence_edge_eV": 0.124, "absorption_edge's_rise_eV": 0.23, "optical_mass_in_electron_masses": 0.364, "unscreened_plasma_energy_eV": 0.924}, "undoped_in_a_uniform_background": {"gap_change_eV": -0.001, "fermi_level_below_the_valence_edge_eV": 0.126, "absorption_edge's_rise_eV": 0.238, "optical_mass_in_electron_masses": 0.361, "unscreened_plasma_energy_eV": 0.928}, "undoped_with_rigid_bands": {"fermi_level_below_the_valence_edge_eV": 0.126, "absorption_edge's_rise_eV": 0.239, "optical_mass_in_electron_masses": 0.361, "unscreened_plasma_energy_eV": 0.928, "states_at_the_fermi_level_per_eV_cm3": 2.8e+21}}, "band_at_the_fermi_surface": {"slope_over_the_undoped_band's": 0.99, "at_each_pair_of_k_points": [0.99, 0.99, 0.99, 0.99], "with_only_the_seven_nearest_put_down_to_the_array": 0.99, "with_the_array's_own_slowing": 0.98, "weight_kept_percent": 99, "on_the_dopant_percent": 0.6, "mostly_in_its_shell": "p", "on_the_replaced_atom_when_undoped_percent": 0.3}, "scattering_potential_for_holes_eV_ang3": 40.0}, "no_result": {"HSE06": "It wasn't run in this cell."}}, "run_times": ["PBEsol relaxation of a doped cell in VASP, 6 runs (64 atoms): 129 to 334 s each on 16 vCPUs (AMD EPYC, Intel Xeon).", "r²SCAN relaxation of a doped cell in VASP, 3 runs (64 to 128 atoms): 1,252 to 7,647 s each on 32 vCPUs (AMD EPYC).", "r²SCAN bands of the doped cell in VASP (128 atoms): 8,562 s on 32 vCPUs (AMD EPYC).", "r²SCAN bands of the undoped cell in VASP (128 atoms): 13,236 s on 32 vCPUs (AMD EPYC).", "r²SCAN bands of the undoped cell with carriers in a uniform background in VASP (128 atoms): 7,414 s on 32 vCPUs (Intel Xeon).", "TASK bands of the doped cell in VASP (128 atoms): 9,985 s on 32 vCPUs (AMD EPYC).", "TASK bands of the undoped cell in VASP (128 atoms): 7,626 s on 32 vCPUs (Intel Xeon).", "TASK bands of the undoped cell with carriers in a uniform background in VASP (128 atoms): 11,280 s on 32 vCPUs (AMD EPYC).", "LAK bands of the doped cell in VASP (128 atoms): 9,387 s on 32 vCPUs (AMD EPYC).", "LAK bands of the undoped cell in VASP (128 atoms): 6,307 s on 32 vCPUs (Intel Xeon).", "LAK bands of the undoped cell with carriers in a uniform background in VASP (128 atoms): 13,114 s on 32 vCPUs (AMD EPYC).", "r²SCAN stress of the doped cell in VASP (128 atoms): 11,540 s on 32 vCPUs (AMD EPYC).", "r²SCAN stress of the undoped cell in VASP (128 atoms): 7,283 s on 32 vCPUs (Intel Xeon)."]}